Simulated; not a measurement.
{"formula": "Ag4HgGe2S7", "space_group": "Cc", "property": "Bader charges", "method": {"name": "r²SCAN, with Bader's analysis of the density", "program": "our DFT code", "known_error": "In our tests on over 100 crystals, our DFT code's and VASP's mean charges of an element differed by 0.01 e in the median, and by about 0.3 e at most, in perchlorates, where our DFT code's match a calculation with all the electrons."}, "notes": ["Sites are numbered by element in the order of the structure's list, and are given only where an element's atoms differ by 0.05 e or more.", "A Bader charge is not an oxidation state: in a salt it's usually smaller, and in an alloy it also counts how the atoms share the space.", "Our own script averages the atoms' charges, and gives any maximum of the density on a bond between two like atoms of a non-metal or metalloid to those atoms.", "The values leave out spin–orbit coupling.", "The remaining notes are on the crystal's structure and ground state.", "r²SCAN puts Cu's and Ag's filled d levels too high, so such a compound's gap is typically 0.6 to 1.1 eV too narrow, and can close."], "values": {"mean_charges_e": {"Ag": 0.45, "Hg": 0.61, "Ge": 1.41, "S": -0.75}, "charges_of_unlike_sites_e": {"S1": -0.69, "S2": -0.76, "S3": -0.78, "S4": -0.77, "S5": -0.71, "S6": -0.72, "S7": -0.78}, "mean_basin_volumes_Å3": {"Ag": 21.7, "Hg": 24.8, "Ge": 13.2, "S": 25.6}}, "structure": {"cell": {"a": 17.629, "b": 6.817, "c": 10.583, "beta": 92.8}, "sites": [["Ag", "4a", 0, 0.1066, 0], ["Ag", "4a", 0.0642, 0.2809, 0.3643], ["Ag", "4a", 0.2145, 0.3138, 0.0712], ["Ag", "4a", 0.2776, 0.1709, 0.4553], ["Hg", "4a", 0.4294, 0.1649, 0.1864], ["Ge", "4a", 0.1387, 0.1788, 0.7115], ["Ge", "4a", 0.3488, 0.3293, 0.784], ["S", "4a", 0.0497, 0.3298, 0.8213], ["S", "4a", 0.1075, 0.1257, 0.168], ["S", "4a", 0.1639, 0.3381, 0.5398], ["S", "4a", 0.244, 0.1703, 0.8551], ["S", "4a", 0.3147, 0.3592, 0.2517], ["S", "4a", 0.3903, 0.1852, 0.6119], ["S", "4a", 0.4342, 0.2882, 0.9416]], "relaxed_in": "r²SCAN", "starting_structure": "a calculated one from the Materials Project"}, "ground_state": {"method": "r²SCAN", "program": "our DFT code", "energy_above_hull_meV_per_atom": 3, "magnetic_order": "none"}, "run_times": {"this_property": ["Our DFT code, r²SCAN single point with Bader charges (28 atoms, 72 k-points): 34 s on 16 vCPUs (AMD EPYC)."]}}